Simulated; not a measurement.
{"formula": "GdRuO3", "space_group": "Pnma", "property": "refractive index and optical absorption", "method": {"name": "r²SCAN by independent particles, moved to HSE06's gap, without excitons, local fields, phonons or spin–orbit coupling", "program": "dft", "known_error": "We have no test on magnets, and in our tests on 54 other crystals with direct gaps over 1.2 eV, it missed the refractive index measured below the gap by 3% on average."}, "notes": ["The onsets share the error of HSE06's gap. In our one test on a magnet of a 4d or 5d metal HSE06's gap was about 2 eV wider than the measured one, and in 44 magnetic insulators of 3d metals it missed by 0.7 eV on average.", "Coordinates of k are in the reciprocal axes of the conventional cell.", "The remaining notes are on the crystal's structure and ground state.", "r²SCAN can choose the wrong magnetic order, or give one to a crystal that really has none."], "caution": "Some of these results are doubtful; see the notes after them.", "structure": {"cell": {"a": 5.944, "b": 7.57, "c": 5.205}, "sites": [["Gd", "4c", 0.0794, 0.25, 0.4679], ["Ru", "4a", 0, 0, 0], ["O", "4c", 0.4464, 0.25, 0.6222], ["O", "8d", 0.1898, 0.555, 0.6795]], "relaxed_in": "r²SCAN", "starting_structure": "a guess, made by putting other elements into another crystal's structure, and relaxing or resizing it with learned potentials"}, "values": {"refractive_index_at_long_wavelengths": 2.97, "electronic_permittivity": 8.83, "refractive_index_at_589_nm": 3.5, "refractive_index_at_589_nm_by_polarisation": {"along a": 3.26, "along b": 3.74, "along c": 3.48}, "birefringence_at_long_wavelengths": 0.175, "birefringence_at_589_nm": 0.485, "abbe_number": null, "onset_of_direct_absorption_at_1_per_μm_eV": 1.79, "onset_above_band_gap_eV": 0.06, "onset_of_direct_absorption_at_10_per_μm_eV": 1.9, "direct_absorption_at_589_nm_per_μm": 49, "efficiency_of_an_ideal_solar_cell_0.5_μm_thick_by_direct_absorption_percent": 25.9}, "ground_state": {"method": "r²SCAN", "program": "dft", "energy_above_hull_meV_per_atom": 65, "magnetic_order": "antiferromagnetic", "kind_of_order_is_decided_in_this_method": false}, "notes_on_the_results": {"notes": ["Every transition is moved up by 1.47 eV, which makes the least direct gap 1.79 eV, as in HSE06. The band gap in HSE06 is 1.72 eV, and without phonons nothing is absorbed between the two.", "The transition across r²SCAN's least direct gap, at a point near k = (0.33, 0.47, 0), is weak: its Kane energy 2|p|²/m is 0.01 eV, as a mean over polarisations (0.00 along a, 0.00 along b and 0.03 along c). The first transition at that point whose mean Kane energy is 1 eV or more lies 1.83 eV higher.", "The polarisations' onsets lie close together: their spread, from where one reaches 1 per μm to where all do, is 0.06 eV.", "Up to 9 eV, the mean ε₂, smoothed, has peaks of 12 at 2.1 eV, 7.3 at 3.7 eV and 5.9 at 7.7 eV.", "Light of 589 nm lies above the direct gap, so the index there is the real part of a complex one, which we haven't tested and which can change fast with the wavelength. The mean index doesn't rise from 656 nm to 486, where it is 4.30 and 2.70, so it has no Abbe number.", "Sunlight (AM1.5G) offers 21.8 mA/cm² above the band gap of 1.72 eV, of which a film 500 nm thick on a mirror, with no reflection at its front, absorbs 19.8 by direct transitions. With only the radiative loss of a perfect absorber with that gap, a film's efficiency would be 25.9%. That is as uncertain as the absorption near the edge.", "The shift exceeds the gap that it corrects, so the strength of the absorption near the edge is uncertain. Where that absorption is strong, the index is uncertain too, even at long wavelengths. In a magnet one shift for all transitions is crude, and those within an ion's own shell, which colour many such crystals, are missing. Its magnetic order, with its orbitals, has less symmetry than the given structure, and so adds to any difference between polarisations. Domains, or warmth, would average that part out. r²SCAN misplaces the f levels of Gd, so the transitions from or to them are unreliable.", "HSE06 can hold up moments and open a false gap in a compound of a 4d or 5d metal that is really a metal, as many ruthenates and molybdates are.", "The remaining notes are on the crystal's structure and ground state.", "The magnetic order is undecided, since the lowest states are too close to rank with confidence.", "In its magnetic order, a distortion shifts atoms by up to 0.01 Å, which is averaged out in the structure that is given.", "Without a U, the gap in r²SCAN of a compound with moments on an open d shell can be several times too narrow.", "The ground state leaves out spin–orbit coupling, which is strong on Ru, and can change or remove the moments, and with them the order and any gap."]}, "run_times": {"this_property": ["HSE06 single point with band energies (20 atoms, 36 k-points, bands at 12 k-points, spin-polarised): 2.2 min on 16 vCPUs (AMD EPYC).", "r²SCAN single point with independent-particle optics, 2 runs (20 atoms, 400 k-points, spin-polarised): 4.7 min (1 k-point for the optics, 91 empty bands) and 64 min (122 empty bands) on 16 vCPUs (AMD EPYC).", "Together these used 19 vCPU-hours."]}}